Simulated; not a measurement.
{"formula": "Si2BP", "space_group": "I-42d", "property": "refractive index and optical absorption", "method": {"name": "r²SCAN by independent particles, moved to HSE06's gap, without excitons, local fields, phonons or spin–orbit coupling", "program": "dft", "known_error": "In our tests on 54 crystals with direct gaps over 1.2 eV, it missed the refractive index measured below the gap by 3% on average, while Abbe numbers were about a quarter too high, and absorption near the edge was often only half the measured."}, "caution": "Some of these results are doubtful; see the notes after them.", "structure": {"cell": {"a": 4.966, "c": 9.863}, "sites": [["Si", "8d", 0.2011, 0.25, 0.125], ["B", "4a", 0, 0, 0], ["P", "4b", 0, 0, 0.5]], "relaxed_in": "r²SCAN", "starting_structure": "a calculated one from the Alexandria database"}, "values": {"refractive_index_at_long_wavelengths": 3.13, "electronic_permittivity": 9.81, "refractive_index_at_589_nm": 3.38, "refractive_index_at_589_nm_by_polarisation": {"across c": 3.41, "along c": 3.32}, "birefringence_at_long_wavelengths": 0.075, "birefringence_at_589_nm": 0.094, "abbe_number": null, "onset_of_direct_absorption_at_1_per_μm_eV": 3.01, "onset_above_band_gap_eV": 2.06, "onset_of_direct_absorption_at_10_per_μm_eV": 4.01, "direct_absorption_at_589_nm_per_μm": 0.031, "efficiency_of_an_ideal_solar_cell_0.5_μm_thick_by_direct_absorption_percent": 2.0}, "ground_state": {"method": "r²SCAN", "program": "dft", "energy_above_hull_meV_per_atom": 38, "magnetic_order": "none"}, "notes_on_the_results": {"notes": ["Every transition is moved up by 0.40 eV, which makes the least direct gap 0.95 eV, as in HSE06. That is also its band gap.", "The transition across r²SCAN's least direct gap, at Γ, is forbidden or nearly so: its Kane energy 2|p|²/m is under 0.01 eV. The first transition at that point whose mean Kane energy is 1 eV or more lies 2.86 eV higher.", "Direct absorption that is under 1 per μm, but can still matter in a thick piece, begins at the least direct gap of 0.95 eV.", "Some polarisation reaches 1 per μm at 2.98 eV, and at 3.33 eV all of them do, a spread of 0.35 eV. By axis, it is first reached at 2.98 eV across c and 3.33 eV along c.", "Up to 8 eV, the mean ε₂, smoothed, has a peak of 34 at 5.2 eV.", "Light of 589 nm lies above the direct gap, so the index there is the real part of a complex one, which we haven't tested and which can change fast with the wavelength. The mean index rises by 0.2106 from 656 to 486 nm, for an Abbe number of 11.3, which doesn't count, since the crystal absorbs at or near those wavelengths.", "Sunlight (AM1.5G) offers 51.1 mA/cm² above the band gap of 0.95 eV, of which a film 500 nm thick on a mirror, with no reflection at its front, absorbs 3.7. With only the radiative loss of a perfect absorber with that gap, a film's efficiency would be 2.0%.", "The onsets share the error of HSE06's gap. In our tests on 27 semiconductors to which it gave under 1 eV, HSE06 missed the measured gap by 0.2 eV on average.", "The remaining notes are on the crystal's structure and ground state.", "At its size, the gap in r²SCAN is typically 20 to 40% too narrow, by our tests, and can be under half the real one."]}, "run_times": {"this_property": ["HSE06 single point with band energies (8 atoms, 147 k-points, bands at 2 k-points): 3.3 min on 16 vCPUs (Intel Xeon).", "r²SCAN single point with independent-particle optics, 2 runs (8 atoms, 245 k-points): 4 s (1 k-point for the optics, 12 empty bands) and 15 s (26 empty bands) on 4 vCPUs (AMD EPYC).", "Together these used 54 vCPU-minutes."]}}